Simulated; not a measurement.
{"formula": "C10H12Br4CuN2", "space_group": "C2/c", "property": "refractive index and optical absorption", "method": {"name": "r²SCAN+rVV10 by independent particles, moved to HSE06's gap, without excitons, local fields, phonons or spin–orbit coupling", "program": "dft", "known_error": "We have no test on magnets, and in our tests on 54 other crystals with direct gaps over 1.2 eV, it missed the refractive index measured below the gap by 3% on average."}, "notes": ["The onsets share the error of HSE06's gap. In our tests on 44 magnetic insulators of 3d metals, HSE06 missed the measured gap, mostly an edge of absorption, by 0.7 eV on average, and was usually too wide.", "The remaining notes are on the crystal's structure and ground state.", "r²SCAN binds monovalent Cu in halides too weakly against divalent Cu and the metal, by 0.3 to 0.5 eV for each Cu atom in our tests against measurement. So it makes the real CuCl, CuBr and CuI unstable, and halides with less Cu too stable.", "Without a U, the gap in r²SCAN+rVV10 of a compound with moments on an open d shell can be several times too narrow.", "r²SCAN+rVV10 can choose the wrong magnetic order, or give one to a crystal that really has none."], "caution": "Some of these results are doubtful; see the notes after them.", "values": {"refractive_index_at_long_wavelengths": 1.81, "electronic_permittivity": 3.28, "refractive_index_at_589_nm": 1.93, "refractive_index_at_589_nm_by_polarisation": {"at 42° from c": 1.81, "along b": 1.97, "at 35° from a": 1.99}, "birefringence_at_long_wavelengths": 0.137, "birefringence_at_589_nm": 0.177, "abbe_number": null, "onset_of_direct_absorption_at_1_per_μm_eV": 2.25, "onset_above_band_gap_eV": 0.05, "onset_of_direct_absorption_at_10_per_μm_eV": 3.04, "direct_absorption_at_589_nm_per_μm": 0, "efficiency_of_an_ideal_solar_cell_0.5_μm_thick_by_direct_absorption_percent": 13.9}, "structure": {"cell": {"a": 8.019, "b": 13.827, "c": 13.586, "beta": 97.51}, "sites": [["N", "8f", 0.1673, 0.1105, 0.4551], ["H", "8f", 0.0764, 0.29, 0.9851], ["H", "8f", 0.0564, 0.1935, 0.8304], ["H", "8f", 0.0739, 0.2304, 0.3751], ["H", "8f", 0.1179, 0.0405, 0.6834], ["H", "8f", 0.2258, 0.0878, 0.3962], ["H", "8f", 0.2404, 0.508, 0.4632], ["Cu", "4e", 0, 0.5386, 0.25], ["C", "8f", -0.0041, 0.2237, 0.5227], ["C", "8f", 0.0089, 0.1692, 0.6093], ["C", "8f", 0.077, 0.1926, 0.4451], ["C", "8f", 0.1037, 0.0846, 0.617], ["C", "8f", 0.1833, 0.0564, 0.5378], ["Br", "8f", 0.1138, 0.428, 0.1423], ["Br", "8f", 0.2301, 0.3508, 0.7741]], "relaxed_in": "r²SCAN+rVV10", "starting_structure": "a measured one from the Crystallography Open Database"}, "ground_state": {"method": "r²SCAN+rVV10", "program": "dft", "energy_above_hull_meV_per_atom": 173, "magnetic_order": "ferromagnetic", "kind_of_order_is_decided_in_this_method": false}, "notes_on_the_results": {"notes": ["Every transition is moved up by 1.40 eV, which makes the least direct gap 2.24 eV, as in HSE06. The band gap in HSE06 is 2.20 eV, and without phonons nothing is absorbed between the two.", "The transition across r²SCAN+rVV10's least direct gap, at Γ, is weak: its Kane energy 2|p|²/m is 0.02 eV, as a mean over polarisations. That is summed over the 2 transitions within about 0.03 eV of the lowest. The first transition at that point whose mean Kane energy is 1 eV or more lies 2.45 eV higher.", "Some polarisation reaches 1 per μm at 2.24 eV, and each has done so by 2.67 eV. But they don't all reach it at once until 4.01 eV.", "Up to 9 eV, the mean ε₂, smoothed by 0.1 eV, has 7 peaks, of which the lowest in energy and the most prominent are 0.65 at 2.4 eV, 2.1 at 4.8 eV, 1.9 at 5.9 eV and 3.9 at 7.2 eV.", "The mean index doesn't rise from 656 nm to 486, where it is 1.88 and 1.76, so it has no Abbe number.", "Sunlight (AM1.5G) offers 10.6 mA/cm² above the band gap of 2.20 eV, of which a film 500 nm thick on a mirror, with no reflection at its front, absorbs 8.0. With only the radiative loss of a perfect absorber with that gap, a film's efficiency would be 13.9%. That is as uncertain as the absorption near the edge.", "The shift exceeds the gap that it corrects, so the strength of the absorption near the edge is uncertain. Where that absorption is strong, the index is uncertain too, even at long wavelengths. In a magnet one shift for all transitions is crude, and those within an ion's own shell, which colour many such crystals, are missing. Local fields, which are strong in a molecule or a molecular ion, would lower the index most along its bonds, and can halve the birefringence.", "The remaining notes are on the crystal's structure and ground state.", "Its volume ends 7% smaller than in the measured structure from which it began. The calculation leaves out thermal and zero-point expansion.", "The magnetic order is undecided, since the lowest states are too close to rank with confidence."]}, "run_times": {"this_property": ["HSE06 single point with band energies (58 atoms, 12 k-points, bands at 4 k-points, spin-polarised): 2.1 min on 32 vCPUs (Intel Xeon).", "r²SCAN+rVV10 single point with independent-particle optics (58 atoms, 60 k-points, 30-point k-mesh for the optics, 274 bands, k·p interpolation between the k-points, spin-polarised): 2.7 min on 16 vCPUs (Intel Xeon).", "r²SCAN+rVV10 single point with independent-particle optics (58 atoms, 60 k-points, 1 k-point for the optics, 73 empty bands, spin-polarised): 61 s on 16 vCPUs (AMD EPYC).", "Together these used 2.1 vCPU-hours."]}}